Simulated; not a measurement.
{"formula": "Mg2PdGa", "space_group": "P6_3/mmc", "property": "Bader charges", "method": {"name": "r²SCAN, with Bader's analysis of the density", "program": "our DFT code", "known_error": "In our tests on over 100 crystals, our DFT code's and VASP's mean charges of an element differed by 0.01 e in the median, and by about 0.3 e at most, in perchlorates, where our DFT code's match a calculation with all the electrons."}, "notes": ["A Bader charge is not an oxidation state: in a salt it's usually smaller, and in an alloy it also counts how the atoms share the space.", "Our own script averages the atoms' charges, and gives any maximum of the density on a bond between two like atoms of a non-metal or metalloid to those atoms.", "Electrons between the atoms, as in an electride, count as an atom's unless the density has a maximum there."], "values": {"mean_charges_e": {"Mg": 1.5, "Pd": -2.61, "Ga": -0.38}, "mean_basin_volumes_Å3": {"Mg": 7.0, "Pd": 35.5, "Ga": 22.2}}, "structure": {"cell": {"a": 4.371, "c": 8.682}, "sites": [["Mg", "4f", "1/3", "2/3", 0.584], ["Pd", "2c", "1/3", "2/3", 0.25], ["Ga", "2b", 0, 0, 0.25]], "relaxed_in": "r²SCAN", "starting_structure": "a calculated one from the Open Quantum Materials Database"}, "ground_state": {"method": "r²SCAN", "program": "our DFT code", "energy_above_hull_meV_per_atom": 0, "magnetic_order": "none"}, "run_times": {"this_property": ["Our DFT code, r²SCAN single point with Bader charges (8 atoms, 726 k-points): 17 s on 4 vCPUs (AMD EPYC)."]}}